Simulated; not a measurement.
{"formula": "CrRhTiO6", "space_group": "P4_2nm", "property": "orbital make-up of the electronic states", "method": {"name": "r²SCAN+U (U = 1 eV on Cr and 1.4 eV on Ti), with Löwdin's projections of the states", "program": "our DFT code", "known_error": "In our tests on eleven compounds of Cr to Ni, VASP's U, which acts on other orbitals than our DFT code's, gave the d states 1 to 9 points more of the valence edge, in one made the lowest empty state another band's, and moved the d states' centre up by up to 0.4 eV and the anion's p down by up to 0.6 in the five where those were compared, while another choice of orbitals often changes a share by 10 to 60% of itself."}, "notes": ["Our DFT code projects the states on free atoms' orbitals, made orthogonal by Löwdin's method, and our own script averages over energy, so counts and shares are approximate.", "A shell's centre is the mean energy of the middle 80% of its filled states, over all its element's atoms, and its marks are the means around their 10% and 90% points. Its count includes its share of the bonds, so a formally empty shell has one too.", "What a shell has below the lowest energy that is counted, as in the 2s bands of N, O and F, is left out, so its count can be short.", "Energies are from the Fermi level, and states are counted down to −12 eV. A shell may have gaps between its marks, so its centre is a mean and needn't be a level. Weight in a distant band can pull a mark far out, and the centre too.", "The U lowers the filled states of the shell that it acts on and raises the empty ones, so these figures depend on its size.", "Densities of states are of both spins, and are converged to about 5%, except beside narrow peaks and in dips. Those at the Fermi level are averaged over about 0.1 eV, so beside a steep edge they take in its tail.", "The rest of the states lies in shells that aren't named, such as most elements' outer s, or in no orbital, as between the atoms. Most metals' empty p shells aren't projected on, so their neighbours' counts and shares take in part of that weight.", "The remaining notes are on the crystal's structure and ground state.", "r²SCAN+U can choose the wrong magnetic order, or give one to a crystal that really has none."], "caution": "The crystal's structure or ground state is in some doubt; see the notes after the results.", "structure": {"cell": {"a": 4.522, "c": 8.95}, "sites": [["Cr", "2a", 0, 0, 0], ["Rh", "2a", 0, 0, 0.3359], ["Ti", "2a", 0, 0, 0.667], ["O", "4c", 0.1945, 0.1945, 0.1648], ["O", "4c", 0.1952, 0.1952, 0.8361], ["O", "4c", 0.2024, 0.2024, 0.5046]], "relaxed_in": "r²SCAN+U (U = 1 eV on Cr and 1.4 eV on Ti)", "starting_structure": "a calculated one from the Alexandria database"}, "values": {"filled_shells": {"Cr 3d": {"electrons_per_atom": 4.0, "centre_eV": -3.07, "lower_mark_eV": -6.0, "upper_mark_eV": -0.6}, "Rh 4d": {"electrons_per_atom": 6.9, "centre_eV": -3.48, "lower_mark_eV": -6.5, "upper_mark_eV": -0.6}, "Ti 3d": {"electrons_per_atom": 1.8, "centre_eV": -4.15, "lower_mark_eV": -6.3, "upper_mark_eV": -1.3}, "O 2p": {"electrons_per_atom": 4.8, "centre_eV": -3.7, "lower_mark_eV": -6.2, "upper_mark_eV": -1.2}}, "states_at_the_fermi_level_per_eV_per_atom": 0.17, "mean_states_per_eV_per_atom_in_ranges_from_the_fermi_level": {"−1.5 to 0 eV": 0.59, "−0.3 to 0 eV": 0.26, "0 to 0.3 eV": 0.17, "0 to 1.5 eV": 0.15}, "shares_at_the_fermi_level_percent": {"O 2p": 42, "Rh 4d": 32, "Cr 3d": 19, "Ti 3d": 6, "the rest": 2}, "states_at_the_fermi_level_per_eV_per_atom_of_its_element": {"Cr 3d": 0.28, "Rh 4d": 0.49, "Ti 3d": 0.086, "O 2p": 0.11}}, "ground_state": {"method": "r²SCAN+U", "program": "our DFT code", "energy_above_hull_meV_per_atom": 53, "magnetic_order": "ferrimagnetic"}, "notes_on_the_results": {"notes": ["Within 1.5 eV of the Fermi level the density of states, per eV and atom and averaged over about 0.1 eV, is highest (1.00) at −0.95 eV. It stays above half of that from −1.23 to −0.38 eV. Unaveraged, it is under 0.002, as in a gap or a very light band, from about +1.03 to +1.38 eV.", "The remaining notes are on the crystal's structure and ground state.", "The electrons with a U may settle in several states, and this is the lowest that a search found in this cell.", "The crystal comes out as a metal with its U, which suits insulators: a U favours moments, and an order of charges or orbitals that would open a gap can be missed.", "The ground state leaves out spin–orbit coupling, which is strong on Rh, and can change or remove the moments, and with them the order and any gap."]}, "run_times": {"this_property": ["Our DFT code, r²SCAN+U single point with density of states (18 atoms, 256 k-points, 1,800-point k-mesh for the density of states, spin-polarised): 91 s on 16 vCPUs (AMD EPYC)."]}}